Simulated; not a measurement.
{"formula": "Lu", "space_group": "P6_3/mmc", "property": "relaxed structure and ground state", "method": {"name": "r²SCAN+D4", "program": "dft", "in_general": "The crystal is relaxed with density functional theory in a plane-wave PAW code, using r²SCAN+D4, with spin. That is r²SCAN, a meta-GGA functional, with the D4 correction for dispersion forces. DFT starts from a learned potential's guess (PET-MAD or PET-OMat) where that lies near the starting structure, and from the starting structure too where the guess goes far. A few collinear magnetic orders are tried wherever a moment survives, and the relaxation keeps the starting symmetry unless such an order lowers it. All this is at 0 K, for perfectly ordered crystals, without zero-point energy, spin–orbit coupling or a Hubbard U. D4 adds an attraction between pairs of atoms, whose strength goes by their elements, their numbers of neighbours and their estimated charges, and a term for triples. For many elements the pairs' strength can change abruptly with the number of neighbours, which put steps of up to 40 meV per atom in the energies of their measured crystals as we scaled the cells. Such steps turned up with Be, Na, Mg, K, Ca, Cr, Mn, Fe, Co, Ni, Rb, Sr, Tc, Ru, Pd, In, Sn, Cs, Ba, Eu, Re, Os, Tl and Pb, though seldom with some of them. Smaller ones, of up to about 7 meV per atom, also turned up with some of the other elements, most often Mo and W."}, "structure": {"cell": {"a": 3.468, "c": 5.591}, "sites": [["Lu", "2c", "1/3", "2/3", 0.25]], "relaxed_in": "r²SCAN+D4", "starting_structure": "a measured one from the Crystallography Open Database", "before_relaxation": {"space_group": "P6_3/mmc", "cell": {"a": 3.51, "c": 5.567}, "sites": [["Lu", "2c", "1/3", "2/3", 0.25]]}}, "values": {"volume_Å3_per_atom": 29.11, "density_g_per_cm3": 9.98, "formation_energy_eV_per_atom": 0.0, "band_gap_eV": 0.0, "magnetic_order": "ferromagnetic", "net_spin_moment_μB_per_formula_unit": 0.58, "largest_atomic_spin_moment_μB": 0.32}, "measured": ["Measured at an unlisted temperature: a = 3.510 Å and c = 5.567 Å (Harris and Raynor, Journal of the Less-Common Metals 17, 336, 1969; COD 1538083). The relaxed volume is 2.0% smaller."], "notes_on_the_results": {"notes": ["Relaxed Lu: space group P6_3/mmc, 2 atoms in the primitive cell, 29.11 Å³ per atom, 9.98 g/cm³", "Neighbours: Lu has 12 Lu (6 at 3.44 and 6 at 3.47 Å) [anticuboctahedron].", "Formation energy: 0.000 eV per atom, from hcp Lu (space group P6_3/mmc, ferromagnetic in r²SCAN+D4, unlike the real metal; the moments lower it by about 25 meV per atom).", "Magnetism: ferromagnetic, with a net moment of 0.58 μB per formula unit (μ₀M = 0.231 T). The moments within atomic spheres, whose radii are about 0.4 of each atom's shortest bond and so grow with it, are Lu 0.32 μB.", "This is the lowest state found from eight collinear starts. On the structure relaxed from parallel spins, rougher runs with fewer k-points give the states these energies in meV per Lu, by the share of Lu–Lu pairs that are opposed: parallel, 0; half at 3.44 Å (0.2 μB on Lu), +13.6; no moments, +31. With each relaxed and with the full k-points, the best other state lies 11.4 meV per Lu higher.", "Band gap (r²SCAN+D4): none, so it is a metal. The density of states at the Fermi level, averaged over about 0.1 eV, is 0.81 per eV per atom. Its spin polarisation is 9%, in favour of the minority spin."]}, "run_times": {"this_calculation": ["r²SCAN+D4 single point, 8 runs: from 4 s (2 atoms, 1,152 k-points, light settings) to 3.1 min (4 atoms, 576 k-points, spin-polarised, light settings) on 4 vCPUs, summing to 10 min.", "r²SCAN+D4 single point (8 atoms, 288 k-points, spin-polarised, light settings): 36 s on 16 vCPUs (AMD EPYC).", "r²SCAN+D4 relaxation (2 atoms, 2,025 k-points, spin-polarised, 4 steps): 1.7 min on 4 vCPUs (Intel Xeon).", "r²SCAN+D4 relaxation, 4 runs (spin-polarised): from 23 s (4 atoms, 484 k-points, 4 steps) to 96 s (4 atoms, 2,166 k-points, 5 steps) on 16 vCPUs (AMD EPYC), summing to 3.2 min.", "r²SCAN+D4 single point with band energies (2 atoms, 4,332 k-points, bands at 300 k-points, spin-polarised): 58 s on 4 vCPUs (AMD EPYC).", "Together these used 1.9 vCPU-hours."]}}